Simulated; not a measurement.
{"formula": "Sr2NbN3", "space_group": "C2/c", "property": "point defect", "of": {"defect": "La on Sr's site", "site": ["Sr", "8f", 0.2301, 0.1157, 0.4227]}, "method": {"name": "HSE06 supercell at one k-point, with the atoms held where r²SCAN left them after a search in PBEsol, and corrected for its size", "program": "VASP 6.6.1, with our DFT code for the band gap and the permittivities, and pydefect 0.10.1 for the correction"}, "notes": ["Charges from +1 to −1 were calculated, in a supercell of 72 atoms whose images lie 10.6 Å apart. There, at one mean-value k-point, away from Γ, VASP relaxed twelve defect structures with PBEsol, and then, with r²SCAN, the best at each charge that the defect held. A relaxation stops, often at its first step in the second functional, once it is predicted to gain under 4 meV more in the first or 8 meV in the second, and that gain is counted. One that runs out of steps may have up to 50 meV left. The size correction (after Kumagai and Oba) uses a static permittivity of 13.2 to 16.3 by axis. Of two sites it is on the one that is lowest at a charge of +1, by 0.20 eV in PBEsol. Its other charges were started only there, and on another site its levels may differ.", "VASP then ran HSE06 on four of the defect's structures and on the perfect cell, with the atoms held. Those are the states that were stable in r²SCAN or might become so, with any other spin that lay lowest in PBEsol but that neither of the two could hold, and the hybrid hasn't tested any other charge. The valence-band top is the perfect cell's highest level, moved by r²SCAN's step from its k-point to the true top, and the gap of 3.4 eV is HSE06's by our DFT code.", "Only the nearest neighbours are listed, so longer bonds may be left out.", "The remaining notes are on the crystal's structure and ground state.", "The gap in r²SCAN is typically 20 to 30% too narrow, by our tests."], "caution": "Some of these results are doubtful; see the notes after them.", "structure": {"cell": {"a": 6.022, "b": 11.237, "c": 12.567, "beta": 92.53}, "sites": [["Sr", "8f", 0.2301, 0.1157, 0.4227], ["Sr", "8f", 0.2414, 0.2017, 0.8578], ["Nb", "8f", 0.2333, 0.4987, 0.3368], ["N", "4e", 0, 0.5874, 0.25], ["N", "4e", 0, 0.998, 0.25], ["N", "8f", 0.1669, 0.338, 0.3749], ["N", "8f", 0.2097, 0.0929, 0.0406]], "relaxed_in": "r²SCAN", "starting_structure": "a calculated one from the Materials Project"}, "values": {"host_band_gap_eV": 3.36, "stable_charges": [1, 0, -1], "transition_levels": [{"charges": "+1/0", "above_valence_band_eV": 2.89, "below_conduction_band_eV": 0.47}, {"charges": "0/-1", "above_valence_band_eV": 3.1, "below_conduction_band_eV": 0.26}]}, "ground_state": {"method": "r²SCAN", "program": "our DFT code", "energy_above_hull_meV_per_atom": 0, "magnetic_order": "none"}, "notes_on_the_results": {"notes": ["As the Fermi level rises through the gap, the defect's charge goes from +1 to 0, then −1. (+1/0) lies 2.89 eV above the valence-band top and 0.47 eV below the conduction-band bottom. (0/−1) lies 3.10 eV above the valence-band top and 0.26 eV below the conduction-band bottom.", "Counting from the valence-band top, the study from r²SCAN's energies, in the same gap, has (+1/0) at 2.79 eV; (0/−1) unsettled at 3.10 eV. That study's energy at a charge of 0 isn't plain r²SCAN's, whose self-interaction tends to spread a carrier. The trapped electron's energy is taken from its orbital, as calculated in the same structure without that carrier. Not all of that study's levels are settled.", "At a charge of +1, it has 6 N at 2.46 to 2.81 Å, where Sr had 6 N at 2.59 to 2.85 Å. At a charge of 0, with one unpaired electron and 57% of the atoms' spin on two Nb, it has 6 N at 2.51 to 2.72 Å, where Sr had 6 N at 2.59 to 2.85 Å. At a charge of −1, it has 6 N at 2.53 to 2.96 Å, where Sr had 6 N at 2.59 to 2.85 Å.", "With self-interaction taken out, the study in r²SCAN traps an electron 0.57 eV from the conduction-band bottom, at a charge of 0. Methods can differ by half an eV or more on such a carrier, even on one structure.", "Where La has a partly filled d or f shell, its levels are less sure, since its structures and spins come from semilocal functionals, and a hybrid too can misplace such a shell. At a charge of −1 the extra electrons spread widely from each of the search's usual starting structures that settled in PBEsol, whose conduction band lies too low. So four distorted starting structures were relaxed again at a k-point where that band lies 0.16 eV higher. The lowest structure that kept those electrons localised was relaxed in r²SCAN at the usual k-point, and kept them there too.", "The charge 0 is stable by only 0.10 eV, which is within this method's error, so it may not be stable at all. In the study in r²SCAN, the last electron at a charge of −1 is bound hardly more deeply, if at all, than one that traps itself in the perfect crystal, which gains perhaps 0.20 eV with its self-interaction avoided. So it may belong or pass to the host, and that charge may not be stable. HSE06 often makes so wide a gap too narrow, by a few tenths of an eV or, in the widest, by over 2 eV, so levels may lie further from one edge or both than is given, and one just inside the true gap may be missed.", "The remaining notes are on the crystal's structure and ground state.", "Learned potentials relaxed some other structures of this formula and put them higher, and DFT didn't calculate them, so one may still be lower."], "on_the_method": {"known_error": "Twenty donors' levels were 0.13 eV from measured ones on average, but the eight deeper than 0.1 eV were 0.3 off and the worst 1.2."}}, "run_times": {"this_property": ["Our DFT code, r²SCAN single point (24 atoms, 24 k-points): 12 s on 4 vCPUs (AMD EPYC).", "Our DFT code, HSE06 single point with band energies (24 atoms, 24 k-points, bands at 6 k-points): 3.8 min on 16 vCPUs (AMD EPYC).", "Our DFT code, r²SCAN single point with band energies (24 atoms, 50 k-points, bands at 4 k-points): 10 s on 16 vCPUs (AMD EPYC).", "Our DFT code, r²SCAN DFPT Γ-point phonons, permittivity and Born charges with their ground state (24 atoms, 40 k-points, further k-points of its own for the field's response): 2.0 min on 16 vCPUs (AMD EPYC).", "pydefect, finite-size charge corrections, 22 runs: 2 to 5 s each on 4 vCPUs (AMD EPYC), summing to 65 s.", "Its runs, timed or not, include those on the perfect crystal, and the semilocal search for the defect's structures."]}}